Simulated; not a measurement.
{"material": "amorphous Si₈₁Na₁₁B₈ oxide", "family": "silicate glasses and oxynitrides", "design": {"base": "Si", "second": "B", "second_percent": 8, "third": "Na", "third_percent": 11, "fourth": null, "fourth_percent": 0, "nitrogen": 0}, "nominal_atomic_percent": {"B": 2.86, "Na": 3.94, "O": 64.22, "Si": 28.98}, "method": "One cell of this glass, which learned potentials quenched from the melt and DFT then relaxed. One cell's values scatter about the glass's. Springs kept the hot anions from pairing. So fast a quench leaves more disorder than a real glass has, and the composition may really crystallise or unmix. VASP then calculated the cells in r²SCAN+rVV10 at one k-point, without spin. A cell counts as relaxed if no force is over 0.15 eV/Å. A learned potential proposes how the ions follow a strain or a field, and directions in which it slides are pinned. That can leave one cell's modulus a fifth too high. The moduli are Voigt's averages, an upper bound. Neighbours are counted within 1.32 times the cation's usual distance to its three nearest anions, and their means are over the cations. The mean bond length averages each kind of bond's median. The formation energy is from the elements' crystals and molecules, whose runs had their own cutoff and k-meshes, with no correction. The electrons' responses are plain r²SCAN's. The spectrum is of independent electrons on a finer mesh, with the empty bands raised by HSE06's shift. Tauc's line is fitted where α is 30,000 to 200,000 per cm, and no gap is given where it ends well below the cells' lowest transitions. The index is at 633 nm, from ε∞ in a finite field, with that spectrum's dispersion.", "check_against_measurements": {"summary": "Against measurements on dense films and bulk glasses of oxides and oxynitrides, this method's mean error, and its root-mean-square error in a change, were: density 1% low and 5% (45 cases); Young's modulus 18% low and 21% (29 cases); index 1% high and 3% (34 cases); dielectric constant κ 3% low and 37% (76 cases); Tauc gap 13% low and 23% (31 cases, and 1 with no value). Over amorphous materials of all sorts, they were 1% high and 2% for 50 bond lengths, and 1% high and 13% for 53 coordination numbers. No formation energy or thermal conductivity was compared.", "properties": {"density": {"bar": "met", "least_change_taken_as_resolved": "12%"}, "Young's modulus": {"bar": "missed, with an error in a change of 21% (23% among films), against a bar of 11% and 64% for predicting no change", "least_change_taken_as_resolved": "26%"}, "refractive index": {"bar": "missed, with an error in a change of 4.1% among films, against a bar of 3.5% and 19% for predicting no change", "least_change_taken_as_resolved": "7%"}, "dielectric constant κ": {"bar": "missed, with an error in a change of 37% (45% among films), against a bar of 15% and 90% for predicting no change", "least_change_taken_as_resolved": "57%"}, "Tauc gap": {"bar": "missed, with an error in a change of 23%, against a bar of 9% and 39% for predicting no change", "least_change_taken_as_resolved": "26%"}, "mean bond length": {"bar": "missed, with an error in a change of 2.7% among films, against a bar of 2% and 22% for predicting no change", "least_change_taken_as_resolved": "4%"}, "mean coordination number": {"bar": "missed, with an error in a change of 13% (15% among films), against a bar of 10% and 69% for predicting no change", "least_change_taken_as_resolved": "17%"}}}, "atoms_in_the_cell": {"B": 2, "Na": 4, "O": 63, "Si": 29}, "density_g_per_cm3": 2.438, "youngs_modulus_gpa": 75.688, "mean_coordination": 4.257, "mean_bond_length_angstrom": 1.759, "formation_energy_ev_per_atom": -2.907, "static_dielectric_constant": 5.071, "refractive_index": 1.507, "tauc_gap_ev": 7.472, "bulk_modulus_gpa": 43.499, "shear_modulus_gpa": 31.276, "electronic_dielectric_constant": 2.247, "hse06_gap_between_levels_at_gamma_ev": 5.596, "failures": [], "structure_from_the_learned_potential": {"cubic_cell_side_angstrom": 10.971, "positions_angstrom": {"B": [[2.684, 8.527, 7.448], [2.148, 10.525, 3.99]], "Na": [[0.403, 9.19, 9.063], [5.926, 0.16, 5.669], [5.537, 8.71, 8.287], [3.553, 2.931, 0.323]], "O": [[1.935, 5.461, 5.055], [7.705, 9.124, 3.558], [9.064, 5.403, 8.39], [5.506, 3.814, 9.877], [10.833, 3.56, 7.485], [9.532, 5.743, 0.201], [7.363, 8.727, 0.368], [4.64, 2.31, 2.446], [3.598, 0.889, 6.808], [2.903, 9.439, 4.281], [6.93, 9.993, 7.213], [3.017, 8.43, 8.912], [9.757, 8.351, 10.733], [6.317, 5.463, 8.078], [5.411, 9.057, 4.604], [1.054, 1.172, 7.481], [4.644, 2.401, 5.028], [3.829, 7.029, 4.37], [7.831, 6.959, 6.682], [3.696, 0.796, 0.921], [10.4, 7.233, 2.202], [5.699, 7.994, 2.145], [6.738, 6.8, 4.282], [4.871, 3.281, 7.415], [7.473, 7.466, 9.282], [7.753, 3.717, 0.245], [3.889, 4.486, 3.618], [3.91, 8.586, 6.644], [6.412, 3.881, 3.674], [9.294, 7.203, 4.512], [4.883, 9.155, 10.629], [0.81, 7.63, 4.563], [3.635, 5.229, 8.659], [3.353, 7.363, 0.385], [8.517, 4.949, 2.387], [1.891, 7.4, 7.012], [2.421, 4.923, 10.95], [7.554, 2.096, 9.188], [9.515, 0.978, 1.758], [5.66, 10.463, 1.748], [2.248, 6.034, 2.406], [10.26, 9.459, 3.54], [2.224, 9.788, 0.137], [8.314, 4.878, 5.073], [8.854, 2.778, 3.584], [9.082, 0.509, 7.744], [1.9, 10.825, 2.691], [9.173, 8.982, 8.428], [1.974, 3.191, 9.038], [8.082, 10.532, 9.991], [10.77, 6.005, 6.489], [0.842, 5.515, 8.84], [10.279, 3.328, 0.933], [5.86, 1.712, 0.135], [9.196, 9.581, 5.883], [1.04, 1.201, 0.698], [8.535, 0.447, 4.205], [6.92, 1.446, 2.377], [2.388, 3.154, 6.487], [1.904, 9.76, 7.291], [0.89, 6.974, 0.213], [1.699, 0.332, 5.034], [9.942, 1.413, 10.117]], "Si": [[8.499, 9.981, 7.303], [9.037, 4.403, 0.947], [8.053, 6.47, 5.175], [8.912, 9.88, 4.337], [3.864, 2.475, 6.444], [10.47, 7.86, 3.661], [2.071, 0.225, 6.626], [10.456, 1.712, 0.654], [2.967, 5.77, 3.848], [1.254, 2.757, 7.613], [3.957, 8.498, 5.03], [5.417, 1.095, 1.576], [8.002, 4.12, 3.683], [5.093, 4.495, 8.47], [1.125, 6.655, 5.827], [7.717, 6.334, 8.167], [8.34, 8.839, 9.96], [10.562, 5.134, 7.829], [8.656, 0.883, 9.255], [5.933, 9.094, 0.938], [6.384, 8.22, 3.592], [8.416, 1.381, 2.895], [6.721, 2.823, 10.359], [10.301, 7.105, 0.607], [4.941, 3.279, 3.681], [2.253, 0.158, 1.134], [2.206, 4.788, 9.332], [2.222, 6.324, 0.827], [3.321, 8.729, 10.465]]}}, "structure_relaxed_by_dft": {"cubic_cell_side_angstrom": 10.965, "positions_angstrom": {"B": [[2.69, 8.512, 7.449], [2.144, 10.525, 3.986]], "Na": [[0.417, 9.148, 9.066], [5.964, 0.171, 5.589], [5.534, 8.751, 8.286], [3.559, 2.92, 0.305]], "O": [[1.92, 5.448, 5.06], [7.716, 9.112, 3.543], [9.043, 5.399, 8.396], [5.492, 3.808, 9.874], [10.819, 3.556, 7.486], [9.513, 5.751, 0.195], [7.373, 8.739, 0.374], [4.632, 2.319, 2.436], [3.592, 0.879, 6.815], [2.917, 9.446, 4.271], [6.933, 10.0, 7.18], [3.025, 8.42, 8.912], [9.76, 8.354, 10.721], [6.298, 5.472, 8.079], [5.419, 9.053, 4.596], [1.048, 1.163, 7.49], [4.634, 2.386, 5.023], [3.82, 7.027, 4.376], [7.831, 6.959, 6.681], [3.692, 0.789, 0.925], [10.4, 7.226, 2.199], [5.705, 7.978, 2.139], [6.739, 6.793, 4.285], [4.865, 3.282, 7.409], [7.468, 7.483, 9.273], [7.744, 3.706, 0.25], [3.893, 4.491, 3.63], [3.918, 8.583, 6.641], [6.41, 3.871, 3.69], [9.296, 7.196, 4.506], [4.89, 9.15, 10.622], [0.817, 7.631, 4.572], [3.618, 5.229, 8.657], [3.362, 7.354, 0.392], [8.501, 4.954, 2.388], [1.904, 7.378, 7.018], [2.418, 4.913, 10.956], [7.541, 2.099, 9.168], [9.497, 0.979, 1.738], [5.639, 10.447, 1.766], [2.24, 6.036, 2.415], [10.267, 9.455, 3.529], [2.223, 9.777, 0.139], [8.322, 4.872, 5.078], [8.85, 2.773, 3.566], [9.086, 0.517, 7.727], [1.886, 10.821, 2.687], [9.177, 8.984, 8.416], [1.967, 3.182, 9.043], [8.085, 10.537, 9.973], [10.753, 6.011, 6.502], [0.826, 5.51, 8.851], [10.272, 3.339, 0.935], [5.866, 1.696, 0.137], [9.21, 9.573, 5.874], [1.034, 1.201, 0.688], [8.532, 0.442, 4.198], [6.899, 1.43, 2.396], [2.381, 3.147, 6.486], [1.899, 9.741, 7.288], [0.896, 6.973, 0.211], [1.69, 0.329, 5.038], [9.933, 1.44, 10.1]], "Si": [[8.505, 9.981, 7.286], [9.025, 4.409, 0.946], [8.058, 6.464, 5.176], [8.919, 9.871, 4.328], [3.86, 2.465, 6.444], [10.476, 7.854, 3.658], [2.063, 0.217, 6.631], [10.448, 1.723, 0.645], [2.958, 5.764, 3.858], [1.246, 2.749, 7.614], [3.962, 8.5, 5.024], [5.397, 1.088, 1.576], [8.0, 4.116, 3.686], [5.077, 4.497, 8.469], [1.121, 6.648, 5.835], [7.702, 6.336, 8.167], [8.342, 8.845, 9.95], [10.541, 5.129, 7.835], [8.654, 0.898, 9.235], [5.936, 9.09, 0.941], [6.39, 8.211, 3.585], [8.405, 1.374, 2.886], [6.711, 2.817, 10.349], [10.298, 7.105, 0.602], [4.934, 3.276, 3.682], [2.243, 0.157, 1.132], [2.194, 4.782, 9.337], [2.226, 6.318, 0.835], [3.326, 8.72, 10.464]]}}, "run_times": ["melt and quench on the learned potential PET-MAD-S 1.6 (with VASP's single points, to correct its pressure), 6 runs (98 to 102 atoms): 5,815 to 9,547 s each on 4 vCPUs (AMD EPYC).", "r²SCAN+rVV10 relaxation in VASP, 6 runs (98 to 102 atoms): 275 to 2,657 s each on 16 vCPUs (AMD EPYC, Intel Xeon).", "r²SCAN response to a field in VASP, 4 runs (98 to 102 atoms): 1,157 to 1,918 s each on 16 vCPUs (AMD EPYC).", "r²SCAN response to a field in VASP (again, by damped steps, as the Born charges had missed their sum rule), 3 runs (99 to 102 atoms): 965 to 1,435 s each on 16 vCPUs (Intel Xeon).", "r²SCAN+rVV10 force constants in VASP, 4 runs (98 to 102 atoms): 546 to 1,412 s each on 16 vCPUs (AMD EPYC, Intel Xeon).", "r²SCAN+rVV10 elastic constants in VASP, 6 runs (98 to 102 atoms): 1,599 to 2,388 s each on 16 vCPUs (AMD EPYC, Intel Xeon).", "HSE06 levels in VASP, 4 runs (98 to 102 atoms): 125 to 173 s each on 16 vCPUs (AMD EPYC).", "r²SCAN optical spectrum in VASP, 4 runs (98 to 102 atoms): 533 to 931 s each on 16 vCPUs (AMD EPYC)."]}